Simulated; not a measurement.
{"formula": "La5Y3", "space_group": "P4/mmm", "property": "relaxed structure and formation energy", "method": {"name": "r²SCAN", "program": "dft", "known_error": "On alloys and other crystals with few anions or none in our tests, it missed measured formation enthalpies by 0.05 eV per atom and volumes by 1.5% on average. Its competing phases and elements may have used any of our builds. Put on one zero, their energies agreed within 0.13 meV per atom in nine of ten, but about one magnetic run in fifty ended in another state."}, "notes": ["A learned potential took the relaxation's first steps, and DFT finished it. No distortion of lower symmetry was looked for, except any that an order of spins or orbitals brings, so the crystal may be unstable against one.", "The hull is built from a list of measured and predicted phases of these elements, in the same method. Most of those were relaxed by a learned potential and then loosely by DFT, which in a few left the potential's cell as it was.", "In our tests the cohesive energies of 22 transition metals missed by 0.4 eV per atom on average, and a compound carries its elements' errors in proportion.", "The states at the Fermi level are averaged over about 0.1 eV.", "A label such as La1 counts that element's sites, in the structure's order.", "The formation energy is relative to double hcp La and hcp Y (ferromagnetic in r²SCAN, unlike the real metal; the moments lower that metal by about 40 meV per Y atom).", "r²SCAN can give a metal moments that are too large, or that the real one lacks, and can choose the wrong order."], "values": {"formation_energy_eV_per_atom": 0.008, "energy_above_hull_meV_per_atom": 8, "cohesive_energy_eV_per_atom": 3.99, "band_gap_eV": 0.0, "states_at_fermi_level_per_eV_per_atom": 0.99, "unenhanced_sommerfeld_coefficient_mJ_per_K2_per_mol_of_atoms": 2.33, "density_g_per_cm3": 5.46, "volume_Å3_per_atom": 36.54, "magnetic_order": "antiferromagnetic", "kind_of_order_is_decided_in_this_method": true, "net_moment_μB_per_formula_unit": 0.0, "dimensions_of_bonding": 3, "is_polar": false, "nearest_neighbours_Å": {"La–Y": 3.65, "La–La": 3.73}, "neighbours": {"La1": "8 Y at 3.65 Å and 4 La at 3.77 Å [cuboctahedron]", "La2": "4 Y at 3.68 Å and 8 La (4 at 3.73 and 4 at 3.77 Å) [cuboctahedron]", "La3": "8 La (4 at 3.73 and 4 at 3.77 Å) and 4 Y at 3.75 Å [cuboctahedron]", "Y1": "8 La at 3.75 Å and 4 Y at 3.77 Å [cuboctahedron]", "Y2": "8 La (4 at 3.65 and 4 at 3.68 Å) and 4 Y at 3.77 Å [cuboctahedron]"}, "lowest_mixture_of_other_formulas": [{"formula": "La", "share_of_atoms": 0.625}, {"formula": "Y", "share_of_atoms": 0.375}], "energy_above_that_mixture_meV_per_atom": 8}, "structure": {"cell": {"a": 3.768, "c": 20.589}, "sites": [["La", "1a", 0, 0, 0], ["La", "2g", 0, 0, 0.2446], ["La", "2h", 0.5, 0.5, 0.3715], ["Y", "1b", 0, 0, 0.5], ["Y", "2h", 0.5, 0.5, 0.1215]], "relaxed_in": "r²SCAN", "before_relaxation": {"source": "a calculated one from the Alexandria database", "space_group": "P4/mmm", "cell": {"a": 3.714, "c": 20.436}, "sites": [["La", "1a", 0, 0, 0], ["La", "2g", 0, 0, 0.2491], ["La", "2h", 0.5, 0.5, 0.3752], ["Y", "1b", 0, 0, 0.5], ["Y", "2h", 0.5, 0.5, 0.1228]]}}, "notes_on_the_results": {"notes": ["Another structure of this formula, one from Alexandria in space group Cmmm, lies 32 meV per atom above the crystal."]}, "run_times": {"relaxation_and_ground_state": ["The learned potential PET-MAD, first guess at the structure, which DFT may not use (8 atoms): 10 s on 4 vCPUs (AMD EPYC).", "r²SCAN single point, 7 runs: from 11 s (8 atoms, 128 k-points, light settings) to 1.9 min (8 atoms, 128 k-points, spin-polarised, light settings) on 4 vCPUs (Intel Xeon), summing to 6.8 min.", "r²SCAN single point, 5 runs (16 atoms, spin-polarised, light settings): from 21 s to 50 s (both of those: 64 k-points) on 16 vCPUs (Intel Xeon), summing to 2.9 min.", "r²SCAN relaxation, 6 runs (spin-polarised): from 41 s (8 atoms, 128 k-points, 6 steps) to 1.9 min (8 atoms, 392 k-points, 5 steps) on 16 vCPUs, summing to 6.3 min.", "r²SCAN single point with band energies (16 atoms, 196 k-points, bands at 74 k-points, spin-polarised): 63 s on 16 vCPUs (AMD EPYC).", "Together these used 3.2 vCPU-hours."]}}